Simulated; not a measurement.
{"formula": "ScV2Pt9", "space_group": "P4/mmm", "property": "plasma frequency and Fermi velocity", "method": {"name": "r²SCAN", "program": "The DFT code and BoltzTraP2 26.3.1", "known_error": "In our tests on 28 metals, its plasma frequencies missed the measured ones by 13% in the median and were mostly too high, most of all in the magnets Fe and FeSn, at 1.7 and 2.6 times the measured."}, "notes": ["BoltzTraP2 interpolated the bands from 728 irreducible k-points. The sums over the Fermi surface are at 300 K, without spin–orbit coupling. The plasma frequency is Drude's, unscreened. All electrons are taken to have one mean free path λ, which isn't calculated. Correlations that make electrons heavier are left out.", "These are the figures of the magnetic order that is given, and can change much with that order.", "The remaining notes are on the crystal's structure and ground state.", "r²SCAN can give a metal moments that are too large, or that the real one lacks, and can choose the wrong order."], "caution": "The crystal's structure or ground state is in some doubt; see the notes after the results.", "structure": {"cell": {"a": 3.922, "c": 11.795}, "sites": [["Sc", "1a", 0, 0, 0], ["V", "2g", 0, 0, 0.335], ["Pt", "1c", 0.5, 0.5, 0], ["Pt", "2e", 0, 0.5, 0.5], ["Pt", "2h", 0.5, 0.5, 0.3362], ["Pt", "4i", 0, 0.5, 0.173]], "relaxed_in": "r²SCAN", "starting_structure": "a calculated one from the Alexandria database"}, "values": {"plasma_frequency_eV": 3.38, "rms_fermi_velocity_1e5_m_per_s": 2.68, "resistivity_times_mean_free_path_1e-16_ohm_m2": 13.8, "lowest_plasma_frequency_eV": 2.96, "highest_plasma_frequency_eV": 3.57, "resistivity_times_mean_free_path_along_best_axis_1e-16_ohm_m2": 12.3, "resistivity_times_mean_free_path_along_worst_axis_1e-16_ohm_m2": 18.0, "spin_polarisation_of_current_percent": -8}, "ground_state": {"method": "r²SCAN", "program": "dft", "energy_above_hull_meV_per_atom": 5, "magnetic_order": "ferromagnetic", "kind_of_order_is_decided_in_this_method": false}, "notes_on_the_results": {"notes": ["The plasma frequency is 3.57 eV in the ab plane and 2.96 along c, with a root mean square of 3.38.", "The resistivity times λ is 12.3 × 10⁻¹⁶ Ω m² in the ab plane and 18.0 along c, with a harmonic mean of 13.8.", "The mean plasma frequency is 2.29 eV for the majority spin and 2.49 eV for the minority spin, which add in squares. In these sums the two spins have 0.71 and 0.21 states per eV and atom, with root-mean-square velocities of 2.06 and 4.15 × 10⁵ m/s. With one relaxation time, the current's spin polarisation is 8%, in favour of the minority spin.", "The remaining notes are on the crystal's structure and ground state.", "The magnetic order is undecided, since the lowest states are too close to rank with confidence."]}, "run_times": {"this_property": ["r²SCAN single point with band energies, 8 runs (12 atoms, 486 k-points, spin-polarised): from 24 s (bands at 56 k-points) to 58 s (bands at 320 k-points) on 16 vCPUs (AMD EPYC), summing to 5.5 min.", "BoltzTraP2, band interpolation and Boltzmann transport, 4 runs (12 atoms, 23 bands): from 8 s (56 irreducible k-points) to 13 s (728 irreducible k-points) on 4 vCPUs (Intel Xeon), summing to 38 s.", "Together these used 91 vCPU-minutes."]}}